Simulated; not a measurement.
{"formula": "CuInPuS3", "space_group": "Cmcm", "property": "effective masses", "method": {"name": "r²SCAN without spin–orbit coupling or phonons, as the bare bands' conductivity masses, averaged over each edge's carriers at 300 K", "program": "The DFT code and BoltzTraP2 26.3.1", "known_error": "We have no test on magnets or on bands as narrow as its electrons', whose masses depend strongly on the functional, and whose real carriers often hop as small polarons."}, "notes": ["A carrier's mass is the harmonic mean over directions.", "The distance to the next band is the least at one k-point, among the states within 0.1 eV of the edge.", "The moments are held in their order, which a real crystal may have lost at 300 K. Another order, even of nearly the same energy, can halve or double a heavy mass.", "Values are capped at 50 mₑ. A heavier mass is only rough, and the interpolation's noise can make it far too light.", "In reality an actinide's 5f bands are much changed by spin–orbit coupling and by correlation, which are left out, so the figures for any edge that is made of them are only a rough guide.", "The remaining notes are on the crystal's structure and ground state.", "A partly filled 5f shell has several states in r²SCAN, and a calculation can end in one that is up to 0.1 eV per atom above the lowest, with another gap and another ranking of the magnetic orders.", "r²SCAN puts the filled 5f levels of plutonium too high and the empty ones too low, so the real gap may be much wider than r²SCAN's.", "With spin–orbit coupling a gap in r²SCAN is usually too narrow, so it needn't be nearer the real one than the gap without.", "r²SCAN can choose the wrong magnetic order, or give one to a crystal that really has none."], "caution": "Some of these results are doubtful; see the notes after them.", "values": {"electron_mass_mₑ": 9.0, "electron_masses_by_direction_mₑ": {"along a": 5.6, "along c": 7.0, "along b": "over 50"}, "electron_density_of_states_mass_mₑ": 7.0, "effective_density_of_conduction_states_at_300_K_per_cm3": 4.6e+20, "distance_to_the_next_conduction_band_of_its_spin_eV": 0.0, "hole_mass_mₑ": 1.3, "hole_masses_by_direction_mₑ": {"along b": 0.86, "along a": 1.7, "along c": 2.0}, "hole_density_of_states_mass_mₑ": 1.4, "effective_density_of_valence_states_at_300_K_per_cm3": 4.1e+19, "distance_to_the_next_valence_band_of_its_spin_eV": 0.02}, "structure": {"cell": {"a": 3.97, "b": 13.733, "c": 10.319}, "sites": [["Cu", "4c", 0, 0.4646, 0.25], ["In", "4c", 0, 0.7454, 0.25], ["Pu", "4a", 0, 0, 0], ["S", "4c", 0, 0.0614, 0.25], ["S", "8f", 0, 0.3755, 0.0627]], "relaxed_in": "r²SCAN", "starting_structure": "a calculated one from the Alexandria database"}, "ground_state": {"method": "r²SCAN", "program": "dft", "energy_above_hull_meV_per_atom": 118, "magnetic_order": "antiferromagnetic", "kind_of_order_is_decided_in_this_method": false}, "notes_on_the_results": {"notes": ["Spin–orbit coupling, which is left out, takes much of r²SCAN's gap, so the real masses may be far from these, and even several times lighter.", "Electrons: 5.61 mₑ along a, 6.99 along c and 89 along b, with a harmonic mean of 9.02. Their density-of-states mass, with all bands and valleys, is 6.99 mₑ. At the edge's own wavevector, the next band of its spin lies 0.09 eV higher. Among the states within 0.1 eV of the edge, that vertical distance falls to zero.", "The gap of these bands, 0.19 eV, is well under HSE06's, 0.61, so their edges may be other states than the real ones, or have other shapes.", "The magnetic cell is twice as large as the crystal's primitive cell. That folds the bands, so the next band can be the same one, brought from another wavevector.", "The remaining notes are on the crystal's structure and ground state.", "The ground state's moments on plutonium are the spins alone, without the orbital moments that spin–orbit coupling brings. The real moments on plutonium, and their order, may be quite different, or they may vanish.", "The magnetic order is undecided, since the lowest states are too close to rank with confidence."]}, "run_times": {"this_property": ["r²SCAN single point with band energies, 7 runs (24 atoms, 72 k-points, spin-polarised): from 40 s (bands at 28 k-points) to 6.3 min (bands at 249 k-points) on 16 vCPUs (AMD EPYC), summing to 14 min.", "BoltzTraP2, band interpolation and Boltzmann transport (24 atoms, 26 bands, 405 irreducible k-points): 6 s on 4 vCPUs (AMD EPYC).", "Together these used 3.8 vCPU-hours."]}}